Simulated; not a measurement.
{"material": "amorphous Si₉₁O₉ at 2.335 g/cm³", "nominal_atomic_percent": {"O": 9.0, "Si": 91.0}, "how_its_cells_were_made": "Learned potentials (NEPs) cooled 6 melts of about 100 atoms (starting temperature 2100 to 2700 K) at 3.7 to 19 K/ps, at the stated density. Of several coolings of each, the amorphous one of lowest energy was annealed by the learned potential PET-MAD. The amorphous ones were 3 from NEP89 and 3 from the NEP fitted to PBEsol. VASP, in r²SCAN+rVV10 without spin, then relaxed each glass's atoms at 0 K. Springs hindered gas molecules from forming while it was hot. The density is an input. So fast a quench leaves far more dangling bonds than a real film has, and the composition may really crystallise or unmix.", "cell": "Number 1 of 6. One cell's values scatter about the glass's.", "atoms_in_the_cell": {"O": 9, "Si": 91}, "structure": {"method": "A learned potential's quench, last relaxed in r²SCAN+rVV10 by our DFT code.", "cubic_cell_side_angstrom": 12.429, "positions_angstrom": {"O": [[8.66, 6.3, 5.3], [10.45, 8.2, 5.74], [9.56, 5.67, 2.0], [10.56, 4.81, 6.4], [10.98, 6.34, 4.01], [10.94, 3.79, 3.2], [7.57, 1.87, 11.64], [12.38, 8.63, 2.89], [9.08, 8.22, 3.51]], "Si": [[9.78, 7.26, 4.6], [1.72, 5.51, 10.16], [0.6, 3.65, 0.65], [0.52, 5.84, 1.35], [4.37, 4.37, 12.32], [4.55, 6.52, 1.03], [7.58, 3.13, 10.56], [4.82, 4.2, 3.9], [0.24, 12.04, 7.64], [11.04, 3.0, 11.89], [8.1, 5.23, 1.33], [11.46, 11.27, 11.27], [9.28, 6.55, 10.76], [0.51, 0.51, 0.29], [8.41, 6.46, 8.55], [4.76, 10.54, 1.4], [6.9, 0.31, 8.27], [1.83, 10.92, 6.3], [11.59, 9.84, 2.04], [10.24, 2.27, 3.11], [1.59, 8.56, 3.31], [7.73, 3.27, 6.17], [6.3, 10.51, 3.26], [2.51, 6.59, 2.41], [1.69, 4.8, 6.05], [12.1, 5.09, 9.09], [10.04, 1.48, 8.47], [2.85, 5.44, 8.02], [3.83, 0.04, 10.49], [0.93, 1.73, 8.39], [4.07, 10.72, 7.0], [5.56, 4.26, 10.3], [5.49, 3.83, 6.13], [1.42, 2.01, 2.14], [10.09, 10.21, 8.26], [2.56, 10.47, 10.2], [11.86, 7.87, 6.56], [6.74, 0.23, 4.36], [6.86, 7.23, 1.44], [10.73, 1.21, 0.96], [2.28, 3.71, 11.52], [9.1, 4.45, 11.73], [1.32, 8.73, 5.66], [3.9, 3.38, 8.86], [1.69, 2.48, 6.24], [8.25, 8.28, 12.03], [5.09, 5.86, 7.21], [7.91, 11.9, 6.34], [0.81, 7.14, 11.74], [7.32, 0.31, 12.14], [5.05, 0.22, 0.17], [8.28, 8.75, 8.11], [7.94, 2.36, 8.35], [7.47, 9.64, 6.13], [10.1, 11.26, 3.21], [11.07, 0.57, 4.52], [5.3, 9.63, 5.28], [7.61, 11.61, 10.17], [10.07, 9.81, 0.19], [6.15, 6.26, 9.23], [3.66, 2.38, 2.93], [1.99, 9.18, 12.05], [10.98, 5.36, 2.7], [2.5, 1.89, 10.1], [4.45, 7.44, 5.62], [10.4, 12.38, 6.7], [2.77, 7.75, 7.23], [11.44, 7.05, 10.25], [3.23, 5.8, 4.43], [11.85, 8.74, 8.7], [7.97, 2.27, 3.94], [4.62, 0.23, 8.18], [11.59, 2.84, 9.54], [7.3, 9.36, 10.15], [5.12, 2.47, 1.17], [12.0, 5.54, 6.81], [8.45, 9.7, 3.96], [4.25, 8.59, 12.37], [1.03, 10.82, 1.06], [3.77, 9.2, 8.72], [0.42, 10.66, 9.48], [5.28, 8.28, 10.21], [9.17, 11.88, 1.06], [8.96, 5.22, 6.51], [2.73, 10.53, 2.62], [4.0, 2.03, 6.72], [6.73, 3.67, 2.51], [4.46, 0.9, 4.62], [2.54, 12.01, 4.39], [0.88, 1.24, 4.3], [9.85, 11.99, 9.8]]}}, "density": {"method": "It's an input.", "g_per_cm3": 2.33}, "pressure": {"method": "The static pressure at that density, in r²SCAN+rVV10 by our DFT code.", "known_error": "It was within 1.5 GPa of VASP's in 19 films. It depends on the quench, and isn't a prediction of a deposited film's stress.", "gpa": 0.0}, "thermal_conductivity": {"method": "Calculated by the harmonic theory of Allen and Feldman, in r²SCAN+rVV10 without spin, by our plane-wave PAW DFT code. That relaxed the cell's atoms again at its volume, to 0.003 eV/Å, and found its force constants by perturbation theory, at 500 eV and the k-point (¼, ¼, ¼). They were interpolated to 4×4×4 wavevectors. The long-ranged forces of the Born charges are left out in this cell, where the filled and empty levels at that k-point, which may be a defect's, lie within 0.5 eV, and the levels there are smeared by 0.05 eV. A mode's diffusivity sums its couplings to the others by the heat flux, and we gave that sum's delta function a Gaussian's standard deviation of 1.1 meV, which is four spacings of the lower half of the modes. The modes have Bose–Einstein statistics, and the structure is frozen at every temperature. Anharmonicity, the long free paths of sound waves, any electrons' heat and a film's interfaces are left out.", "known_error": "It failed its check, and can read far too low. For 17 films of silicon nitride, silicon and carbon at room temperature, it gave a median 0.7 of the measured value, and 0.4 to 1.0 for eight in ten. It told them apart no better than one constant does. Hydrogenated silicon came out at a third of the measured value, and a bulk diamond-like carbon at under a tenth. Three carbon films read 0.8 to 1.5 at room temperature, and 0.4 to 0.9 at 100 K.", "cautions": ["Some of these results are doubtful; see the notes after them."], "at_300_k_w_per_m_k": 0.767, "along_x_y_and_z_at_300_k_w_per_m_k": [0.747, 0.791, 0.763], "by_temperature_w_per_m_k": {"100 K": 0.466, "150 K": 0.611, "200 K": 0.691, "250 K": 0.738, "300 K": 0.767, "400 K": 0.799, "500 K": 0.815, "600 K": 0.823}, "notes_on_the_results": {"cautions": ["In this cell, halving or doubling the Gaussian changes the value at 100 K by 14%."]}}, "run_times": ["r²SCAN+rVV10 relaxation, perturbation theory and Allen–Feldman sums in our DFT code (100 atoms): 1,510 s on 16 vCPUs (AMD EPYC)."]}